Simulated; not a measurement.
{"formula": "GaTaO4", "space_group": "P2/c", "property": "spin–orbit splittings at the band edges", "method": {"name": "r²SCAN with spin–orbit coupling", "program": "dft", "known_error": "In our tests on 11 semiconductors with no atom heavier than tellurium, r²SCAN's split-off energies were typically 5% under the measured ones (in Carrier and Wei, arXiv:cond-mat/0403409), while its gaps are usually too narrow, and its spin splittings have had only one test against measurement (Sakano et al., arXiv:1205.3005)."}, "notes": ["The bands, and so the gap, were made self-consistent with spin–orbit coupling, with no atom moved.", "The crystal has an inversion, which with time reversal keeps every level twofold, so no band's spins are split.", "Coordinates of k are in the reciprocal axes of the conventional cell.", "The remaining notes are on the crystal's structure and ground state.", "In a wide-gap oxide of Ti, V, Nb, Ta, Mo or W, the gap in r²SCAN is typically 0 to 15% below the measured edge of absorption, by our tests."], "values": {"r²SCAN_gap_without_the_coupling_eV": 4.09, "r²SCAN_gap_with_the_coupling_eV": 4.08, "valence_top_at": "near k = (0.35, 0, −0.1)", "conduction_bottom_at": "near k = (0.11, 0, −0.46)", "valence_spin_splitting_meV": 0, "valence_spin_splitting_coefficient_α_eV_Å": 0, "conduction_spin_splitting_meV": 0, "conduction_spin_splitting_coefficient_α_eV_Å": 0}, "measured": ["Measured: band gap 4.61 eV (powder, diffuse reflectance)."], "structure": {"cell": {"a": 4.595, "b": 5.574, "c": 4.966, "beta": 90.53}, "sites": [["Ga", "2e", 0, 0.1617, 0.25], ["Ta", "2f", 0.5, 0.6797, 0.25], ["O", "4g", 0.229, 0.1139, 0.9207], ["O", "4g", 0.2718, 0.386, 0.4194]], "relaxed_in": "r²SCAN", "starting_structure": "a calculated one from the Materials Cloud three-dimensional crystals database, as copied in the data set Massive Atomic Diversity"}, "ground_state": {"method": "r²SCAN", "program": "dft", "energy_above_hull_meV_per_atom": 0, "magnetic_order": "none"}, "notes_on_the_results": {"notes": ["Without the coupling, neither edge is a threefold level that lies clear of the other bands, so no split-off energy is given."]}, "run_times": {"this_property": ["r²SCAN+SOC single point with band energies (12 atoms, 72 k-points, with a search for the band edges): 2.3 min on 16 vCPUs (Intel Xeon)."]}}